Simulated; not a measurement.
{"formula": "NbSbF10", "space_group": "P-1", "property": "electric field gradients and quadrupole couplings", "method": {"name": "r²SCAN+rVV10", "program": "dft", "known_error": "In our tests on 74 crystals, 83 quadrupole couplings of various elements lay typically 10% from the measured ones, and within 25% four times in five, though small ones can be far off."}, "notes": ["The gradients are for atoms at rest. Vzz is the tensor's principal value of largest size. A coupling is the size of eQVzz/h, for the isotope's tabulated quadrupole moment Q (Stone, IAEA, INDC(NDS)-0833, 2021). A site's number counts its element's sites in the structure's order.", "Spin–orbit coupling is left out, which can move the gradients at and beside Sb. In our tests it moved some heavy elements' by next to nothing, and Bi's in Bi₂Se₃ by over half.", "The remaining notes are on the crystal's structure and ground state.", "The gap of a halide in r²SCAN+rVV10 is typically 25 to 35% too narrow, by our tests."], "values": {"sites": {"Nb": {"Vzz_1e21_V_per_m2": -12.5, "asymmetry": 0.49, "isotope": "93Nb", "quadrupole_coupling_size_MHz": 96.6, "highest_NQR_line_MHz": 15.8}, "Sb": {"Vzz_1e21_V_per_m2": -9.23, "asymmetry": 0.71, "Vzz_axis": "towards a neighbouring F", "isotope": "121Sb", "quadrupole_coupling_size_MHz": 121, "highest_NQR_line_MHz": 33.6}, "F1": {"Vzz_1e21_V_per_m2": 4.06, "asymmetry": 0.45}, "F2": {"Vzz_1e21_V_per_m2": 6.67, "asymmetry": 0.39}, "F3": {"Vzz_1e21_V_per_m2": 16.1, "asymmetry": 0.23}, "F4": {"Vzz_1e21_V_per_m2": 16.9, "asymmetry": 0.07}, "F5": {"Vzz_1e21_V_per_m2": 6.56, "asymmetry": 0.34}, "F6": {"Vzz_1e21_V_per_m2": 16.5, "asymmetry": 0.05}, "F7": {"Vzz_1e21_V_per_m2": 16.4, "asymmetry": 0.19}, "F8": {"Vzz_1e21_V_per_m2": 17.1, "asymmetry": 0.04}, "F9": {"Vzz_1e21_V_per_m2": 17.7, "asymmetry": 0.02}, "F10": {"Vzz_1e21_V_per_m2": 4.38, "asymmetry": 0.36}}}, "structure": {"cell": {"a": 5.526, "b": 7.083, "c": 9.166, "alpha": 87.47, "beta": 74.67, "gamma": 79.65}, "sites": [["Nb", "2i", 0.1697, 0.3588, 0.2123], ["Sb", "2i", 0.4712, 0.2316, 0.6876], ["F", "2i", 0.0309, 0.1828, 0.1393], ["F", "2i", 0.0438, 0.3344, 0.417], ["F", "2i", 0.2099, 0.4644, 0.7411], ["F", "2i", 0.2139, 0.0956, 0.6862], ["F", "2i", 0.2018, 0.5356, 0.0567], ["F", "2i", 0.2581, 0.9749, 0.3565], ["F", "2i", 0.2931, 0.5946, 0.3039], ["F", "2i", 0.435, 0.1971, 0.8955], ["F", "2i", 0.4837, 0.7017, 0.5155], ["F", "2i", 0.499, 0.7568, 0.8206]], "relaxed_in": "r²SCAN+rVV10", "starting_structure": "a calculated one from the Open Quantum Materials Database"}, "ground_state": {"method": "r²SCAN+rVV10", "program": "dft", "energy_above_hull_meV_per_atom": 0, "magnetic_order": "none"}, "notes_on_the_results": {"notes": ["By Löwdin's projections, Sb's p orbital along the axis of Vzz holds 0.48 electrons, and the two across it 0.48 each on average. These counts move charge from anions to cations, so they compare only between sites with like neighbours, and to about 0.03 electron. In our tests an imbalance of under 0.2 electron followed the gradient poorly."]}, "run_times": {"this_property": ["r²SCAN+rVV10 single point with electric field gradients (24 atoms, 140 k-points): 18 s on 16 vCPUs (AMD EPYC).", "r²SCAN+rVV10 single point (24 atoms, 140 k-points): 16 s on 16 vCPUs (AMD EPYC).", "Together these used 9.1 vCPU-minutes."]}}